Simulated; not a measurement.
{"formula": "KCoF3", "space_group": "Pm-3m", "property": "relaxed structure and ground state", "method": {"name": "BEEF-vdW", "program": "VASP 6.6.1", "in_general": "The crystal is relaxed with density functional theory in VASP, a plane-wave PAW code, using BEEF-vdW, a nonlocal van der Waals functional that was trained on molecules, solids and surfaces, with spin. DFT starts from a learned potential's guess (PET-MAD or PET-OMat) where that lies near the starting structure, and from the starting structure too where the guess goes far. A few collinear magnetic orders are tried wherever a moment survives, and the relaxation keeps the starting symmetry unless such an order lowers it. All this is at 0 K, for perfectly ordered crystals, without zero-point energy, spin–orbit coupling or a Hubbard U. VASP gives the energies, forces and stresses, and our own optimiser moves the atoms and the cell, with the stress corrected for the finite cutoff."}, "caution": "Some of these results are doubtful; see the notes after them.", "structure": {"cell": {"a": 4.167}, "sites": [["K", "1a", 0, 0, 0], ["Co", "1b", 0.5, 0.5, 0.5], ["F", "3c", 0, 0.5, 0.5]], "relaxed_in": "BEEF-vdW", "starting_structure": "a measured one from the Crystallography Open Database", "before_relaxation": {"space_group": "Pm-3m", "cell": {"a": 4.071}, "sites": [["K", "1a", 0, 0, 0], ["Co", "1b", 0.5, 0.5, 0.5], ["F", "3c", 0, 0.5, 0.5]]}}, "values": {"volume_Å3_per_atom": 14.47, "density_g_per_cm3": 3.56, "formation_energy_eV_per_atom": -2.373, "band_gap_eV": 0.98, "least_direct_gap_eV": 0.99, "magnetic_order": "antiferromagnetic", "net_spin_moment_μB_per_formula_unit": 0.0, "largest_atomic_spin_moment_μB": 2.55}, "measured": ["Measured at an unlisted temperature: a = 4.071 Å (Knox, Acta Crystallographica 14, 583, 1961; COD 2310428). The relaxed volume is 7.2% larger."], "notes_on_the_results": {"notes": ["Relaxed KCoF₃: space group Pm-3m, 5 atoms in the primitive cell, 14.47 Å³ per atom, 3.56 g/cm³", "Neighbours: K has 12 F at 2.95 Å [KF₁₂ cuboctahedron]. Co has 6 F at 2.08 Å [CoF₆ octahedron]. F has 2 Co at 2.08 Å (180° apart) and 4 K at 2.95 Å. The shortest K–Co distance is 3.61 Å.", "Formation energy: −2.373 eV per atom, from bcc K (space group Im-3m), ferromagnetic hcp Co (space group P6_3/mmc) and F₂ molecules.", "Magnetism: antiferromagnetic, with no net moment. Spins are opposed in all of the Co–Co pairs at 4.17 Å and in none at 5.89 Å. The spins form alternating (111) layers, 2.4 Å apart. The pairs that F bridges at over 140° are Co–F–Co at 4.17 Å (180°), all opposed. The moments within atomic spheres, whose radii are about 0.4 of each atom's shortest bond and so grow with it, are Co ±2.55 μB.", "This is the lowest state found from 19 collinear starts. On one structure close to the final one, rougher runs with fewer k-points give the states these energies in meV per Co, by the share of Co–Co pairs that are opposed: this order (all at 4.17 Å), −93; 2/3 at 4.17 Å, −66; parallel, 0; 1/3 at 4.17 Å, +148. With the full k-points, this state lies 158 meV per Co below parallel spins. Its orbitals stay ordered only under a strain of 1.5%, more than they cause, so that was kept, and its energy is a little above its minimum. In the list, the state at +148 is a metal.", "The starting symmetry leaves electrons in a partly filled degenerate level, so strains that split it were tried too, and led to this state. Parallel spins weren't found with it split alike, so the difference between the two isn't a coupling of spins alone, and isn't counted as one.", "That distortion strains the crystal by up to 1.5%, which is averaged out in the structure above.", "Band gap (BEEF-vdW): 0.98 eV, indirect. The least direct gap is 0.99 eV. That is in the zone of the magnetic cell, which is twice as large as the crystal's primitive cell and folds its bands."]}, "run_times": {"this_calculation": ["VASP, BEEF-vdW single point, 29 runs: from 14 s (5 atoms, 256 k-points, light settings) to 3.1 min (10 atoms, 128 k-points, spin-polarised) on 16 vCPUs, summing to 29 min.", "The learned potential PET-OMat, finite-difference Hessian to precondition DFT's relaxation, 11 runs: from 8 s (5 atoms) to 14 s (10 atoms) on 4 vCPUs (Intel Xeon), summing to 1.9 min.", "VASP, BEEF-vdW relaxation, 11 runs (spin-polarised): from 1.8 min (5 atoms, 250 k-points, 3 steps) to 25 min (10 atoms, 175 k-points, 21 steps) on 16 vCPUs, summing to 79 min.", "VASP, BEEF-vdW single point with band energies (10 atoms, 5×5×5 k-mesh, bands at 132 k-points, spin-polarised): 4.3 min on 16 vCPUs (Intel Xeon).", "Together these used 30 vCPU-hours."]}}